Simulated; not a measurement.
{"formula": "CaMnSnO4", "space_group": "Imma", "property": "Mössbauer parameters", "of": {"nucleus": "119Sn"}, "method": {"name": "r²SCAN", "program": "dft", "known_error": "In our tests its isomer shifts missed 27 measured ones by 0.12 mm/s on average, and its splittings were typically a quarter off, and too large for tin(II)."}, "notes": ["Those differ slightly, which adds to the error of any difference between the runs, and can by itself fail a check.", "The parameters are for atoms at rest. Velocities are for the γ ray of 23.87 keV. They are calculated without the U, on the structure and in the magnetic order that r²SCAN+U gave. The splitting has the sign of eQVzz, for the excited level's tabulated quadrupole moment Q of −132 mb (Stone, IAEA, INDC(NDS)-0833, 2021).", "The hyperfine field rests on the calculated magnetic order, leaves out its orbital and dipolar parts, and isn't given as a value. At Sb in Pd₂MnSb it was 15% too large (Phys. Rev. C 13, OSTI 7362589).", "The isomer shift is against CaSnO₃ or SnO₂, from the density at the nucleus by a straight line that is fitted to the measured shifts of 27 sites. How well it ranks similar crystals hasn't been tested.", "Spin–orbit coupling is left out, which can move the gradients at and beside Sn. In our tests it moved some heavy elements' by next to nothing, and Bi's in Bi₂Se₃ by over half.", "The gradients are those of the magnetic state, whose order, uneven filling of the orbitals or slight distortion can give a site a gradient or an asymmetry that the structure's symmetry forbids.", "The remaining notes are on the crystal's structure and ground state.", "In our tests on oxides of divalent Mn or Ni, the gap in r²SCAN with a U was mostly too narrow, by up to 1.8 eV.", "r²SCAN+U can choose the wrong magnetic order, or give one to a crystal that really has none."], "values": {"sites": {"Sn": {"isomer_shift_mm_per_s": 0.25, "quadrupole_splitting_mm_per_s": 0.96, "Vzz_1e21_V_per_m2": -10.5, "asymmetry": 0.78, "Vzz_axis": "towards a neighbouring O", "contact_hyperfine_field_T": null}}}, "structure": {"cell": {"a": 6.379, "b": 6.423, "c": 9.354}, "sites": [["Ca", "4e", 0, 0.25, 0.613], ["Mn", "4a", 0, 0, 0], ["Sn", "4c", 0.25, 0.25, 0.25], ["O", "8h", 0, 0.0333, 0.2446], ["O", "8i", 0.2288, 0.25, 0.0323]], "relaxed_in": "r²SCAN+U (U = 1.7 eV on Mn)", "starting_structure": "a calculated one from the Alexandria database"}, "ground_state": {"method": "r²SCAN+U", "program": "dft", "energy_above_hull_meV_per_atom": 52, "magnetic_order": "antiferromagnetic"}, "notes_on_the_results": {"notes": ["At Sn the calculation gives a contact hyperfine field of zero.", "By Löwdin's projections, Sn's valence shell holds 0.85 s and 1.52 p electrons, of which the p orbital along the axis of Vzz holds 0.53 electrons, and the two across it 0.50 each on average. These counts move charge from anions to cations, so they compare only between sites with like neighbours, and to about 0.03 electron. In our tests an imbalance of under 0.2 electron followed the gradient poorly. In a few test crystals an s electron was worth about +3.6 mm/s of shift, and a p electron −0.4."]}, "run_times": {"this_property": ["r²SCAN single point (28 atoms, 24 k-points, spin-polarised): 22 s on 4 vCPUs (AMD EPYC).", "r²SCAN single point (28 atoms, 96 k-points, spin-polarised): 17 s on 16 vCPUs (AMD EPYC).", "r²SCAN single point with electric field gradients (28 atoms, 96 k-points, spin-polarised): 22 s on 16 vCPUs (AMD EPYC).", "r²SCAN single point (28 atoms, 96 k-points, spin-polarised): 31 s on 16 vCPUs (AMD EPYC).", "Together these used 20 vCPU-minutes."]}}